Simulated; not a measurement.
{"material": "amorphous Ti₀.₇Hf₀.₃O₂ on 4H-SiC", "family": "amorphous insulators on GaN and silicon carbide", "design": {"channel": "4H-SiC", "host": "Ti", "guest": "Hf", "share": 0.3, "nitrogen": 0}, "what": "one cell of amorphous Ti₀.₇Hf₀.₃O₂", "formula": "Hf10Ti24O68", "method": "Quenched from the melt with the learned potential PET-MAD, which also gave the vibrations, and relaxed with its cell in r²SCAN (our DFT code). The gap with vibrations is from one snapshot, so its difference from the gap at rest is noisy. A gap is at Γ. It passes over one filled level for every 20 anions, and up to as many empty ones that are spread over fewer than ten atoms. The number of empty levels that are passed over is 0 in r²SCAN, 0 in HSE06, and in dielectric-dependent PBE0 0 at rest and 2 in the snapshot. So those four gaps may not all end on the same level. With no empty level passed over in each, and the same filled ones, the gaps would be 3.46, 4.68, 5.14 and 4.85 eV. Our DFT code is version 0.2.0, and VASP is version 6.6.1, in our patched build r10. PET-MAD gives forces in two ways, as the gradient of its energy and by a quicker direct prediction, which needn't agree with it. This cell was quenched with the gradient, and the glasses in the method's own check against measurements with the direct forces. The optical permittivity is from r²SCAN in VASP.", "check_against_measurements": {"summary": "Barriers for holes were compared with 18 photoemission values from three groups, mostly of simple oxides on GaN. A change of insulator within one group's values was 0.63 eV off, against 1.03 eV for predicting no change, but among the metal oxides alone it was hardly better than predicting no change. Barriers for electrons failed the same check (1.6 eV off, no better than no change), and oxynitrides, the interface's own dipole and the other properties are unchecked.", "properties": {"barrier for holes": {"bar": "missed, with an error in a change of 0.63 eV, where 0.5 was allowed and predicting no change gives 1.03", "least_change_taken_as_resolved": "0.65 eV"}}, "failed": {"barrier for electrons": "an error in a change of 1.63 eV, against a bar of 0.50 and 1.60 for predicting no change"}}, "known_limit": "Against 12 measured cases on GaN and SiC, ten of this method's conduction edges were within about 0.8 eV, as often high as low. MgO's was about 3 eV too low, and that of an oxide of Al and Ti 1.5 eV too high. So a change in the barrier for electrons between insulators was no better than predicting none.", "caveats": ["By our own rule, a cell is partly crystallised if its cations' strongest Bragg peak is over half a perfect crystal's. Glassy ones have 0.15 to 0.4 of it, and some lie between.", "The hybrid's gaps of these glasses can miss those of real films by about 2 eV either way. Silica's is 9.9 eV against a measured 8.9 (Afanas'ev and Stesmans, 2000), and MgO's barriers on GaN are 2.3 eV for holes and 0.1 for electrons, against a measured 1.2 and 2.8 (Supardan and colleagues, 2019)."], "quench_ps": 13.8, "partly_crystallised": false, "density_g_cm3": 5.104, "optical_permittivity_zz": 4.59, "gap_ev": {"r2scan": 3.462, "hse06": 4.684, "dielectric_dependent_pbe0": 5.137, "dielectric_dependent_pbe0_with_vibrations": 4.973}, "cations": {"Hf": {"anions_around": 6.5, "median_bond_angstrom": 2.114}, "Ti": {"anions_around": 5.083, "median_bond_angstrom": 1.892}}, "largest_force_left_ev_angstrom": 0.057, "structure_from_learned_potential": {"lattice_angstrom": [[10.925, 0.0, 0.0], [0.0, 10.925, 0.0], [0.0, 0.0, 10.925]], "sites_fractional": [["Hf", 0.3235, 0.9637, 0.5052], ["Hf", 0.2693, 0.774, 0.7379], ["O", 0.0837, 0.5853, 0.1811], ["O", 0.9302, 0.7095, 0.5065], ["Ti", 0.619, 0.945, 0.5501], ["O", 0.6405, 0.8045, 0.3129], ["O", 0.6101, 0.604, 0.493], ["Ti", 0.6645, 0.796, 0.0557], ["O", 0.2155, 0.865, 0.1019], ["O", 0.4271, 0.174, 0.7657], ["Hf", 0.1845, 0.3013, 0.1189], ["O", 0.6633, 0.0298, 0.4108], ["O", 0.8067, 0.4531, 0.5955], ["Ti", 0.4061, 0.3663, 0.9651], ["Ti", 0.1272, 0.2169, 0.8037], ["Ti", 0.4527, 0.6726, 0.5215], ["O", 0.0257, 0.9392, 0.2143], ["O", 0.5374, 0.7321, 0.9406], ["O", 0.0733, 0.2433, 0.4215], ["O", 0.8363, 0.4844, 0.0408], ["Hf", 0.765, 0.7017, 0.3991], ["O", 0.0922, 0.8306, 0.624], ["O", 0.515, 0.4776, 0.255], ["O", 0.8631, 0.1421, 0.2304], ["O", 0.1691, 0.0061, 0.4022], ["O", 0.9983, 0.1996, 0.6578], ["O", 0.3457, 0.9161, 0.9149], ["O", 0.2919, 0.7744, 0.537], ["Hf", 0.6712, 0.4727, 0.1555], ["O", 0.3234, 0.4294, 0.0944], ["Ti", 0.8044, 0.5279, 0.7476], ["Ti", 0.1992, 0.9784, 0.2395], ["O", 0.8928, 0.9192, 0.7525], ["Ti", 0.4991, 0.5921, 0.8488], ["Ti", 0.6132, 0.1518, 0.0549], ["O", 0.6019, 0.9702, 0.7193], ["O", 0.8447, 0.375, 0.8114], ["O", 0.7591, 0.159, 0.7265], ["O", 0.3563, 0.5725, 0.427], ["Ti", 0.2106, 0.4946, 0.7991], ["Ti", 0.9289, 0.8641, 0.5936], ["O", 0.1974, 0.1196, 0.1548], ["O", 0.6716, 0.3144, 0.3], ["O", 0.1567, 0.3663, 0.7184], ["Ti", 0.7397, 0.1679, 0.3369], ["O", 0.6508, 0.5642, 0.7783], ["O", 0.7573, 0.5295, 0.3218], ["O", 0.1904, 0.0682, 0.8439], ["O", 0.5344, 0.483, 0.9869], ["O", 0.2342, 0.2954, 0.9366], ["Ti", 0.8965, 0.0093, 0.1249], ["O", 0.3842, 0.4516, 0.8132], ["Ti", 0.9997, 0.5449, 0.0498], ["Ti", 0.3595, 0.52, 0.2582], ["O", 0.6935, 0.3053, 0.0619], ["O", 0.313, 0.3204, 0.5301], ["Ti", 0.4483, 0.017, 0.8105], ["O", 0.3739, 0.9543, 0.3096], ["O", 0.1868, 0.6135, 0.6831], ["Ti", 0.1566, 0.9478, 0.9491], ["O", 0.4397, 0.6678, 0.6888], ["O", 0.9416, 0.0008, 0.5065], ["O", 0.464, 0.0873, 0.5257], ["O", 0.0031, 0.2115, 0.9025], ["O", 0.8919, 0.7347, 0.2733], ["O", 0.6059, 0.0904, 0.2077], ["O", 0.9038, 0.6589, 0.7863], ["Hf", 0.1206, 0.6821, 0.5022], ["Ti", 0.8481, 0.2689, 0.6499], ["Ti", 0.0753, 0.1089, 0.517], ["O", 0.9675, 0.7188, 0.0321], ["O", 0.3667, 0.9282, 0.6898], ["O", 0.7897, 0.2495, 0.4862], ["O", 0.6838, 0.6529, 0.1156], ["O", 0.5167, 0.872, 0.124], ["O", 0.989, 0.9618, 0.9806], ["O", 0.4986, 0.8488, 0.4899], ["O", 0.5578, 0.3346, 0.5668], ["O", 0.1411, 0.7628, 0.3394], ["O", 0.7455, 0.8373, 0.5499], ["Ti", 0.0363, 0.7528, 0.211], ["Hf", 0.6773, 0.4202, 0.4585], ["Hf", 0.867, 0.3035, 0.9857], ["Ti", 0.9354, 0.7923, 0.8829], ["O", 0.7735, 0.9113, 0.1378], ["O", 0.0147, 0.3543, 0.0957], ["O", 0.3205, 0.6652, 0.8917], ["O", 0.0941, 0.5046, 0.4757], ["O", 0.7662, 0.8337, 0.9178], ["O", 0.4674, 0.2239, 0.0263], ["Ti", 0.4326, 0.2346, 0.601], ["Hf", 0.3757, 0.7728, 0.039], ["O", 0.3544, 0.6614, 0.1785], ["O", 0.5834, 0.0299, 0.9336], ["Hf", 0.7491, 0.0099, 0.835], ["O", 0.217, 0.0967, 0.6007], ["Ti", 0.1782, 0.37, 0.4453], ["Ti", 0.5461, 0.9361, 0.2819], ["O", 0.235, 0.3829, 0.2867], ["O", 0.0959, 0.5189, 0.9189], ["O", 0.1204, 0.8155, 0.8552], ["O", 0.7943, 0.1161, 0.9892]]}, "structure_after_r2scan": {"lattice_angstrom": [[10.731, -0.073, -0.314], [-0.073, 10.984, 0.021], [-0.314, 0.021, 11.109]], "sites_fractional": [["Hf", 0.3247, 0.956, 0.4991], ["Hf", 0.2679, 0.7824, 0.7394], ["O", 0.0736, 0.5841, 0.1943], ["O", 0.9297, 0.7141, 0.515], ["Ti", 0.6204, 0.9485, 0.549], ["O", 0.6316, 0.8032, 0.3173], ["O", 0.6119, 0.6034, 0.4981], ["Ti", 0.6657, 0.794, 0.0507], ["O", 0.2294, 0.8826, 0.0907], ["O", 0.4361, 0.1699, 0.7547], ["Hf", 0.1876, 0.3028, 0.126], ["O", 0.6602, 0.0278, 0.4041], ["O", 0.7982, 0.4459, 0.594], ["Ti", 0.4052, 0.3644, 0.9721], ["Ti", 0.1243, 0.2255, 0.8133], ["Ti", 0.4533, 0.671, 0.5307], ["O", 0.0312, 0.9319, 0.2028], ["O", 0.535, 0.7295, 0.9403], ["O", 0.074, 0.246, 0.4157], ["O", 0.8322, 0.4859, 0.0443], ["Hf", 0.7606, 0.7009, 0.4049], ["O", 0.1034, 0.8432, 0.6241], ["O", 0.5258, 0.4796, 0.2741], ["O", 0.8672, 0.1334, 0.2372], ["O", 0.1691, 0.009, 0.3932], ["O", 0.0073, 0.202, 0.6509], ["O", 0.3449, 0.9058, 0.8948], ["O", 0.2919, 0.768, 0.5397], ["Hf", 0.6738, 0.4728, 0.1556], ["O", 0.3355, 0.421, 0.1059], ["Ti", 0.7941, 0.5216, 0.7422], ["Ti", 0.2045, 0.9805, 0.2365], ["O", 0.8932, 0.9113, 0.7508], ["Ti", 0.4947, 0.5879, 0.8521], ["Ti", 0.618, 0.1482, 0.0502], ["O", 0.6102, 0.9692, 0.717], ["O", 0.8412, 0.3768, 0.8111], ["O", 0.7706, 0.155, 0.7268], ["O", 0.3585, 0.5754, 0.4243], ["Ti", 0.2029, 0.5112, 0.8087], ["Ti", 0.934, 0.8716, 0.5946], ["O", 0.1994, 0.1261, 0.1636], ["O", 0.6782, 0.3123, 0.2938], ["O", 0.1442, 0.3772, 0.7374], ["Ti", 0.7424, 0.1647, 0.3353], ["O", 0.6407, 0.5496, 0.7824], ["O", 0.7603, 0.5312, 0.3286], ["O", 0.1842, 0.07, 0.8352], ["O", 0.5367, 0.4831, 0.9986], ["O", 0.2337, 0.2901, 0.9493], ["Ti", 0.8973, 0.0124, 0.1235], ["O", 0.3763, 0.4511, 0.8248], ["Ti", 0.9977, 0.5473, 0.0552], ["Ti", 0.3663, 0.5235, 0.2611], ["O", 0.6953, 0.3035, 0.0624], ["O", 0.3012, 0.3318, 0.5455], ["Ti", 0.4555, 0.0144, 0.8031], ["O", 0.3773, 0.9479, 0.3082], ["O", 0.1745, 0.6215, 0.687], ["Ti", 0.1511, 0.9516, 0.9412], ["O", 0.4366, 0.6643, 0.6955], ["O", 0.9455, 0.0053, 0.5043], ["O", 0.4669, 0.0817, 0.519], ["O", 0.9964, 0.2138, 0.9], ["O", 0.883, 0.7418, 0.2818], ["O", 0.6067, 0.0921, 0.2018], ["O", 0.8966, 0.6506, 0.791], ["Hf", 0.1172, 0.6824, 0.5048], ["Ti", 0.8513, 0.2669, 0.6459], ["Ti", 0.0825, 0.1148, 0.5126], ["O", 0.9658, 0.7191, 0.0367], ["O", 0.3716, 0.9274, 0.6815], ["O", 0.7888, 0.2423, 0.4868], ["O", 0.6843, 0.6553, 0.1221], ["O", 0.5191, 0.8725, 0.1157], ["O", 0.9837, 0.965, 0.974], ["O", 0.4993, 0.8423, 0.5005], ["O", 0.5485, 0.3244, 0.5487], ["O", 0.138, 0.7635, 0.345], ["O", 0.7483, 0.8435, 0.5468], ["Ti", 0.0251, 0.7504, 0.2186], ["Hf", 0.6664, 0.4184, 0.4476], ["Hf", 0.8638, 0.3073, 0.9828], ["Ti", 0.9322, 0.7848, 0.8825], ["O", 0.7713, 0.9151, 0.1356], ["O", 0.0152, 0.3539, 0.0948], ["O", 0.3145, 0.6618, 0.8904], ["O", 0.0896, 0.5079, 0.4724], ["O", 0.7664, 0.8316, 0.9167], ["O", 0.4699, 0.2163, 0.0107], ["Ti", 0.4237, 0.2251, 0.5929], ["Hf", 0.373, 0.7735, 0.0344], ["O", 0.3573, 0.6588, 0.1708], ["O", 0.5923, 0.025, 0.9281], ["Hf", 0.7606, 0.0093, 0.8369], ["O", 0.2361, 0.1003, 0.5855], ["Ti", 0.1772, 0.3779, 0.4407], ["Ti", 0.5493, 0.9366, 0.2737], ["O", 0.2395, 0.3885, 0.2893], ["O", 0.0996, 0.5247, 0.9335], ["O", 0.1137, 0.814, 0.8558], ["O", 0.7989, 0.1197, 0.9926]]}, "run_times": ["r²SCAN and HSE06 on the channel's crystal in our DFT code (8 atoms): 8 s on 16 vCPUs (Intel Xeon).", "melt and quench of the insulator on the channel with PET-MAD, 10 runs (279 atoms): 821 to 2,908 s each on 16 vCPUs (AMD EPYC, Intel Xeon).", "r²SCAN relaxation of the stack in our DFT code, 10 runs (375 atoms): 236 to 998 s each on 16 vCPUs (AMD EPYC, Intel Xeon).", "melt, quench and vibrations of the glass with PET-MAD, on its energy's gradient, 6 runs (102 atoms): 4,078 to 4,319 s each on 4 vCPUs (AMD EPYC).", "r²SCAN relaxation of the glass in our DFT code, 6 runs (102 atoms): 180 to 432 s each on 16 vCPUs (AMD EPYC).", "levels of the glass in our DFT code, once with HSE06 and twice with dielectric-dependent PBE0, 6 runs (102 atoms): 377 to 1,117 s each on 16 vCPUs (AMD EPYC, Intel Xeon)."]}